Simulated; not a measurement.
{"formula": "Rb2Gd2Te3S", "space_group": "P3m1", "property": "effective masses", "method": {"name": "r²SCAN+rVV10 without spin–orbit coupling or phonons, as the bare bands' conductivity masses, averaged over each edge's carriers at 300 K", "program": "The DFT code and BoltzTraP2 26.3.1", "known_error": "We have no test on magnets, whose masses depend strongly on the functional."}, "notes": ["A carrier's mass is the harmonic mean over directions.", "The distance to the next band is the least at one k-point, among the states within 0.1 eV of the edge.", "The masses are averaged over magnetic domains.", "Spin–orbit coupling on its heavy atoms can change the masses markedly.", "The moments are held in their order, which a real crystal may have lost at 300 K. Another order, even of nearly the same energy, can halve or double a heavy mass.", "Values are capped at 50 mₑ. A heavier mass is only rough, and the interpolation's noise can make it far too light.", "The remaining notes are on the crystal's structure and ground state.", "The gap in r²SCAN+rVV10 is typically 20 to 30% too narrow, by our tests.", "With spin–orbit coupling a gap in r²SCAN+rVV10 is usually too narrow, so it needn't be nearer the real one than the gap without.", "r²SCAN+rVV10 can choose the wrong magnetic order, or give one to a crystal that really has none."], "caution": "The crystal's structure or ground state is in some doubt; see the notes after the results.", "values": {"electron_mass_mₑ": 0.66, "electron_masses_by_direction_mₑ": {"in the ab plane": 0.57, "along c": 0.99}, "electron_density_of_states_mass_mₑ": 1.1, "effective_density_of_conduction_states_at_300_K_per_cm3": 2.8e+19, "distance_to_the_next_conduction_band_of_its_spin_eV": 0.0, "hole_mass_mₑ": 0.68, "hole_masses_by_direction_mₑ": {"in the ab plane": 0.45, "along c": "over 50"}, "hole_density_of_states_mass_mₑ": 1.6, "effective_density_of_valence_states_at_300_K_per_cm3": 5.1e+19, "distance_to_the_next_valence_band_of_its_spin_eV": 0.0}, "structure": {"cell": {"a": 4.394, "c": 16.581}, "sites": [["Rb", "1a", 0, 0, 0], ["Rb", "1b", "1/3", "2/3", 0.4789], ["Gd", "1c", "2/3", "1/3", 0.2176], ["Gd", "1c", "2/3", "1/3", 0.7397], ["Te", "1a", 0, 0, 0.3262], ["Te", "1a", 0, 0, 0.6329], ["Te", "1b", "1/3", "2/3", 0.8469], ["S", "1b", "1/3", "2/3", 0.1374]], "relaxed_in": "r²SCAN+rVV10", "starting_structure": "a calculated one from the Open Quantum Materials Database"}, "ground_state": {"method": "r²SCAN+rVV10", "program": "dft", "energy_above_hull_meV_per_atom": 30, "magnetic_order": "antiferromagnetic", "kind_of_order_is_decided_in_this_method": false}, "notes_on_the_results": {"notes": ["Holes: 0.45 mₑ in the ab plane and over 22000 along c, with a harmonic mean of 0.68. Their density-of-states mass, with all bands and valleys, is 1.61 mₑ. At the edge's own wavevector, the next band of its spin lies 0.01 eV lower. Among the states within 0.1 eV of the edge, that vertical distance falls to zero.", "The magnetic cell is twice as large as the crystal's primitive cell. That folds the bands, so the next band can be the same one, brought from another wavevector.", "The remaining notes are on the crystal's structure and ground state.", "The magnetic order is undecided, since the lowest states are too close to rank with confidence.", "The gap depends on the order: in r²SCAN+rVV10 and on the same k-points, another state, with a net moment of 7.0 μB per formula unit, has a gap that is 0.28 eV narrower."]}, "run_times": {"this_property": ["r²SCAN+rVV10 single point with band energies, 7 runs (16 atoms, 144 k-points, spin-polarised): from 73 s (bands at 259 k-points) to 5.2 min (bands at 320 k-points) on 16 vCPUs, summing to 17 min.", "BoltzTraP2, band interpolation and Boltzmann transport (16 atoms, 30 bands, 693 irreducible k-points): 28 s on 4 vCPUs (AMD EPYC).", "Together these used 4.5 vCPU-hours."]}}